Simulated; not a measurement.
{"formula": "Ba2GeO4", "space_group": "P2_1/c", "property": "surface energy and band edges", "of": {"face": "(0 1 0)", "termination": "half a plane of Ba2O2, with Ba at 1.24 Å, 2 O at 1.41 Å, GeO at 1.72 Å, GeO at 2.15 Å, 2 O at 2.46 Å, Ba at 2.64 Å and Ba2O2 at 3.84 Å beneath it as cut"}, "method": {"name": "r²SCAN on a slab, with HSE06 for the band edges that are marked so", "program": "dft", "known_error": "In our tests on ten faces, ionisation energies were on average 0.4 eV off in HSE06 and 0.8 in r²SCAN, and up to 1.1 and 1.7 too low (MgO), and seven faces' affinities 0.3 and 0.4 eV off on average, and up to 0.9 and 1.2; the surface energy is untested."}, "notes": ["The cut leaves half of one plane on each side, and a face that ends in a whole plane can have very different values.", "The slab is bare and stoichiometric. A learned potential (PET-OMat) chose its cut and starting positions, from which r²SCAN relaxed it, with its middle held. A reconstruction may have been missed.", "The remaining notes are on the crystal's structure and ground state.", "The gap in r²SCAN is typically 20 to 30% too narrow, by our tests."], "structure": {"cell": {"a": 6.01, "b": 7.61, "c": 11.832, "beta": 118.13}, "sites": [["Ba", "4e", 0.0355, -0.0012, 0.3028], ["Ba", "4e", 0.3192, 0.658, 0.5793], ["Ge", "4e", 0.336, 0.2209, 0.5805], ["O", "4e", 0.1459, 0.1805, 0.1399], ["O", "4e", 0.231, 0.1826, 0.9269], ["O", "4e", 0.299, 0.5074, 0.073], ["O", "4e", 0.3457, 0.7222, 0.3249]], "relaxed_in": "r²SCAN", "starting_structure": "a calculated one from the Alexandria database", "slab": {"atoms": 84, "thickness_A": 22.8, "surface_cell": {"a": 6.01, "b": 10.44, "gamma": 92.4}}}, "values": {"surface_energy_J_per_m2": 0.73, "ionisation_energy_eV": 4.57, "electron_affinity_eV": -0.31, "ionisation_energy_hse06_eV": 5.3, "electron_affinity_hse06_eV": -0.52, "tensile_surface_stress_averaged_over_directions_N_per_m": 0.7, "outer_atoms_move_out_from_slab_middle_A": {"Ba": -0.14, "O": -0.13}}, "ground_state": {"method": "r²SCAN", "program": "dft", "energy_above_hull_meV_per_atom": 0, "magnetic_order": "none"}, "notes_on_the_results": {"notes": ["The slab's lowest empty level lies 1.0 eV below the crystal's conduction band. It isn't counted as a state of the face, since it is bound by under 0.7 eV, if at all, and so probably spreads into the vacuum.", "The cut breaks 22.3 Ba–O (2.55 to 3.06 Å) bonds per nm², besides 3.2 Ba–O (3.40 Å) contacts, for the two new faces together."]}, "run_times": {"this_property": ["The learned potential PET-OMat, first guess at the structure, which DFT may not use (28 atoms): 13 s on 4 vCPUs (AMD EPYC).", "The learned potential PET-OMat, screening and relaxations of candidate slabs, 3 runs (at most 128 atoms): from 3.4 min (1 face) to 18 min (14 faces) on 16 vCPUs (AMD EPYC), summing to 26 min.", "r²SCAN relaxation in a fixed cell, 6 runs (cell with vacuum): from 12 s (28 atoms, 9 k-points, 6 steps) to 91 s (84 atoms, 6 k-points, 6 steps) on 16 vCPUs, summing to 4.1 min.", "r²SCAN single point, 5 runs (28 atoms): from 26 s (32 k-points) to 46 s (12 k-points, cell with vacuum) on 4 vCPUs (Intel Xeon), summing to 2.7 min.", "r²SCAN single point, 7 runs (cell with vacuum): from 10 s (56 atoms, 4 k-points) to 31 s (84 atoms, 8 k-points) on 16 vCPUs, summing to 2.5 min.", "r²SCAN single point with band energies, 3 runs (cell with vacuum): from 64 s to 1.7 min (both of those: 84 atoms, 8 k-points, bands at 17 k-points) on 16 vCPUs, summing to 4.4 min.", "r²SCAN single point with band energies, 2 runs (28 atoms, bands at 1 k-point): 17 s (12 k-points) and 17 s (18 k-points) on 4 vCPUs (Intel Xeon).", "HSE06 single point with band energies (28 atoms, 12 k-points, bands at 1 k-point): 29 s on 16 vCPUs (AMD EPYC).", "HSE06 single point, 3 runs (cell with vacuum): from 14 s (28 atoms, 4 k-points) to 3.8 min (56 atoms, 4 k-points) on 16 vCPUs, summing to 4.7 min.", "Together these used 12 vCPU-hours.", "These runs were for 3 cuts of its faces together."]}}